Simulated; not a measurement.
{"formula": "GdTaC2", "space_group": "R-3m", "property": "plasma frequency and Fermi velocity", "method": {"name": "r²SCAN", "program": "The DFT code and BoltzTraP2 26.3.1", "known_error": "In our tests on 28 metals, its plasma frequencies missed the measured ones by 13% in the median and were mostly too high, most of all in the magnets Fe and FeSn, at 1.7 and 2.6 times the measured."}, "notes": ["BoltzTraP2 interpolated the bands from 728 irreducible k-points. The sums over the Fermi surface are at 300 K, without spin–orbit coupling. The plasma frequency is Drude's, unscreened. All electrons are taken to have one mean free path λ, which isn't calculated. Correlations that make electrons heavier are left out.", "These are the figures of the magnetic order that is given, and can change much with that order.", "The remaining notes are on the crystal's structure and ground state.", "r²SCAN can choose the wrong magnetic order in a metal."], "caution": "The crystal's structure or ground state is in some doubt; see the notes after the results.", "structure": {"cell": {"a": 3.306, "c": 16.963}, "sites": [["Gd", "3a", 0, 0, 0], ["Ta", "3b", 0, 0, 0.5], ["C", "6c", 0, 0, 0.2378]], "relaxed_in": "r²SCAN", "starting_structure": "a calculated one, made by putting other elements into a structure from the Materials Project or the Crystallography Open Database and relaxing it with the learned potential PET-OMat"}, "values": {"plasma_frequency_eV": 2.89, "rms_fermi_velocity_1e5_m_per_s": 5.46, "resistivity_times_mean_free_path_1e-16_ohm_m2": 33.4, "lowest_plasma_frequency_eV": 2.34, "highest_plasma_frequency_eV": 3.13, "resistivity_times_mean_free_path_along_best_axis_1e-16_ohm_m2": 28.8, "resistivity_times_mean_free_path_along_worst_axis_1e-16_ohm_m2": 49.1}, "ground_state": {"method": "r²SCAN", "program": "dft", "energy_above_hull_meV_per_atom": 0, "magnetic_order": "antiferromagnetic", "kind_of_order_is_decided_in_this_method": false}, "notes_on_the_results": {"notes": ["The plasma frequency is 3.13 eV in the ab plane and 2.34 along c, with a root mean square of 2.89. On their own k-mesh, these sums have 0.14 states per eV and atom at the Fermi level.", "The resistivity times λ is 28.8 × 10⁻¹⁶ Ω m² in the ab plane and 49.1 along c, with a harmonic mean of 33.4.", "The remaining notes are on the crystal's structure and ground state.", "The magnetic order is undecided, since the lowest states are too close to rank with confidence."]}, "run_times": {"this_property": ["r²SCAN single point with band energies, 8 runs (16 atoms, 1,024 k-points, spin-polarised): from 36 s (bands at 48 k-points) to 2.2 min (bands at 320 k-points) on 16 vCPUs (Intel Xeon), summing to 12 min.", "BoltzTraP2, band interpolation and Boltzmann transport, 4 runs (16 atoms): from 5 s (26 bands, 48 irreducible k-points) to 17 s (26 bands, 728 irreducible k-points) on 4 vCPUs (AMD EPYC), summing to 35 s.", "Together these used 3.3 vCPU-hours."]}}